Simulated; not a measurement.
{"formula": "La3Ni8Au", "space_group": "R3m", "property": "Mössbauer parameters", "of": {"nucleus": "197Au"}, "method": {"name": "r²SCAN", "program": "dft", "known_error": "Those of linear gold(I) were 11 to 38% too small, and those of square-planar gold(III) up to 1.9 mm/s off, most of all where the measured one is near zero. These runs use the DFT code's usual PAW data, as the ground state did."}, "notes": ["The hyperfine field rests on the calculated magnetic order, leaves out its orbital and dipolar parts, which can be as large, and isn't given as a value. It has hardly been tested at this nucleus, and may be several times off.", "Spin–orbit coupling is left out, which can move the gradients at and beside Au. In our tests it moved some heavy elements' by next to nothing, and Bi's in Bi₂Se₃ by over half.", "The gradients are those of the magnetic state, whose order, uneven filling of the orbitals or slight distortion can give a site a gradient or an asymmetry that the structure's symmetry forbids.", "The line was fitted to shifts from −1.47 to +2.45 mm/s, so one outside that range may be further off."], "caution": "The crystal's structure or ground state is in some doubt; see the notes after the results.", "values": {"sites": {"Au": {"isomer_shift_mm_per_s": null, "quadrupole_splitting_mm_per_s": -0.25, "Vzz_1e21_V_per_m2": -2.33, "asymmetry": 0, "Vzz_axis": "along c (towards a neighbouring La)", "contact_hyperfine_field_T": null}}}, "structure": {"cell": {"a": 5.058, "c": 25.118}, "sites": [["La", "3a", 0, 0, 0], ["La", "3a", 0, 0, 0.1285], ["La", "3a", 0, 0, 0.5145], ["Ni", "3a", 0, 0, 0.3179], ["Ni", "3a", 0, 0, 0.8187], ["Ni", "9b", 0.1686, 0.8314, 0.4001], ["Ni", "9b", 0.1679, 0.8321, 0.9028], ["Au", "3a", 0, 0, 0.6348]], "relaxed_in": "r²SCAN", "starting_structure": "a guess, made by putting other elements into a known structure and scaling its cell"}, "ground_state": {"method": "r²SCAN", "program": "dft", "energy_above_hull_meV_per_atom": 80, "magnetic_order": "ferromagnetic", "kind_of_order_is_decided_in_this_method": false}, "notes_on_the_results": {"notes": ["The parameters are for atoms at rest. Velocities are for the γ ray of 77.3 keV. The splitting has the sign of eQVzz, for the ground level's tabulated quadrupole moment Q of +547 mb (Stone, IAEA, INDC(NDS)-0833, 2021).", "At Au the isomer shift comes out as +4.22 mm/s.", "At Au the calculation gives a contact hyperfine field of +3.6 T, counted as positive along the crystal's net spin moment.", "By Löwdin's projections in the DFT code, Au's d orbitals hold 9.61 electrons, and dxy + dx²−y² − (dxz + dyz)/2 − dz² is 0.00, with z along the axis of Vzz. These counts move charge from anions to cations, so they compare only between sites with like neighbours, and to about 0.03 electron. A positive imbalance makes Vzz more positive, but uneven p orbitals, which aren't counted, often outweigh it.", "The isomer shift is against a source in Pt, from the density at the nucleus by a straight line that is fitted to the measured shifts of 12 sites. It misses those by nearly a fifth of their range, so the shift isn't given as a value.", "The remaining notes are on the crystal's structure and ground state.", "DFT often gives a metal weak moments that the real one lacks, so this one's may not be real."]}, "run_times": {"this_property": ["r²SCAN single point with electric field gradients (12 atoms, 1,323 k-points, spin-polarised): 3.8 min on 16 vCPUs (Intel Xeon).", "r²SCAN single point with electric field gradients on a coarser k-mesh as a check (12 atoms, 500 k-points, spin-polarised): 3.3 min on 4 vCPUs (Intel Xeon).", "r²SCAN single point (12 atoms, 500 k-points, spin-polarised): 2.8 min on 16 vCPUs (Intel Xeon).", "Together these used 2.0 vCPU-hours."]}}